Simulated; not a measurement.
{"series": "Wet etching by HF, with 3 further water molecules: Ge–SiH₃, with F or SiH₃ on the centre", "what_changes": "the number of SiH₃ groups on the centre", "about": "These values are gathered from the members' own records, and the series may have further members that aren't given here. A pair of members is compared in the methods that have both. The methods disagree on it if two put it in opposite orders, each by more than any stated margin, and it's otherwise too close to tell if one is within that margin. Signs are counted likewise. A percentage is null where the mean size is within the margin. Agreement between methods doesn't show that they're right.", "quantities": [{"quantity": "the free-energy barrier at 25 °C, in kJ/mol, as the largest rise from the separate reactants, their complex or an intermediate", "methods_and_checks": ["Each cluster is a free molecule, whose name gives the bond that breaks after a dash, or as atoms 1 and 2 of its SMILES, and one step's rate isn't a film's etch rate. The functionals' values are def2-TZVPD single points by PySCF 2.15.1, in SMD water unless another continuum is named, on B3LYP-D4's structures, which a learned potential proposed, and with B3LYP-D4's vibrations. Any CCSD(T) is Psi4 1.11's DLPNO, with MP2's correction to the basis limit and ωB97M-V's solvation. The separate reactants are the cluster alone, and the etchant with its waters, each at 1 mol/L but for water, which is pure. Every method's barrier is along the path whose top is the lowest found by ωB97M-V, though it may start from a minimum beside that path, and every method's highest free energy is on that same path, which needn't be the lowest by the other methods. These calculations missed their check against measurements. ωB97M-V's barriers are 13 kJ/mol (17%) off on average for molecules in water, and order 49 of 53 clearly different pairs rightly, but its differences are about as far off as the measured ones are large. Against films' etch rates it's 27 kJ/mol (30%) off for Si, Ge and their compounds, and 44 (54%) too low for metals' oxides. It orders only 24 of 35 clear pairs of films rightly, and wrongly makes nitride faster than silica in dilute HF, and Ge slower than Si in H₂O₂."], "members": [{"member": "GeF₃–SiH₃", "note": "Associative.", "ωB97M-V": 180.7, "PBE0-D3(BJ)": 180.3, "r²SCAN-D4": 151.0, "LC-ωPBE-D3(BJ)": 184.0, "CCSD(T)": 210.8, "ωB97M-V in C-PCM": 188.9}, {"member": "Ge(SiH₃)F₂–SiH₃", "note": "Direct.", "ωB97M-V": 161.0, "PBE0-D3(BJ)": 164.2, "r²SCAN-D4": 151.1, "LC-ωPBE-D3(BJ)": 173.2, "ωB97M-V in C-PCM": 168.4}, {"member": "Ge(SiH₃)₂F–SiH₃", "note": "Associative.", "ωB97M-V": 155.6, "PBE0-D3(BJ)": 157.3, "r²SCAN-D4": 152.6, "LC-ωPBE-D3(BJ)": 167.8, "ωB97M-V in C-PCM": 166.2}, {"member": "Ge(SiH₃)₃–SiH₃", "note": "Direct.", "ωB97M-V": 202.8, "PBE0-D3(BJ)": 202.5, "r²SCAN-D4": 198.5, "LC-ωPBE-D3(BJ)": 213.2, "ωB97M-V in C-PCM": 216.8}], "agreement": {"margin": 4.0, "all methods": {"on_each_member's_sign": {"agree": 4, "disagree": 0}, "on_each_pair's_order": {"agree": 3, "disagree": 0, "too_close_to_tell": 3}}, "PBE0-D3(BJ) against ωB97M-V": {"on_each_member's_sign": {"agree": 4, "disagree": 0}, "on_each_pair's_order": {"agree": 6, "disagree": 0}, "mean_difference": 1.05, "mean_absolute_difference_as_percent_of_the_mean_size": 0.8, "mean_absolute_difference_in_changes_between_members_as_percent_of_their_mean_size": 7.9}, "r²SCAN-D4 against ωB97M-V": {"on_each_member's_sign": {"agree": 4, "disagree": 0}, "on_each_pair's_order": {"agree": 3, "disagree": 0, "too_close_to_tell": 3}, "mean_difference": -11.7, "mean_absolute_difference_as_percent_of_the_mean_size": 6.7, "mean_absolute_difference_in_changes_between_members_as_percent_of_their_mean_size": 53.1}, "LC-ωPBE-D3(BJ) against ωB97M-V": {"on_each_member's_sign": {"agree": 4, "disagree": 0}, "on_each_pair's_order": {"agree": 6, "disagree": 0}, "mean_difference": 9.52, "mean_absolute_difference_as_percent_of_the_mean_size": 5.4, "mean_absolute_difference_in_changes_between_members_as_percent_of_their_mean_size": 17.7}, "ωB97M-V in C-PCM against ωB97M-V": {"on_each_member's_sign": {"agree": 4, "disagree": 0}, "on_each_pair's_order": {"agree": 5, "disagree": 0, "too_close_to_tell": 1}, "mean_difference": 10.1, "mean_absolute_difference_as_percent_of_the_mean_size": 5.7, "mean_absolute_difference_in_changes_between_members_as_percent_of_their_mean_size": 13.8}}}, {"quantity": "the path's highest free energy above the separate reactants at 25 °C, in kJ/mol", "methods_and_checks": ["Each cluster is a free molecule, whose name gives the bond that breaks after a dash, or as atoms 1 and 2 of its SMILES, and one step's rate isn't a film's etch rate. The functionals' values are def2-TZVPD single points by PySCF 2.15.1, in SMD water unless another continuum is named, on B3LYP-D4's structures, which a learned potential proposed, and with B3LYP-D4's vibrations. Any CCSD(T) is Psi4 1.11's DLPNO, with MP2's correction to the basis limit and ωB97M-V's solvation. The separate reactants are the cluster alone, and the etchant with its waters, each at 1 mol/L but for water, which is pure. Every method's barrier is along the path whose top is the lowest found by ωB97M-V, though it may start from a minimum beside that path, and every method's highest free energy is on that same path, which needn't be the lowest by the other methods. These calculations missed their check against measurements. ωB97M-V's barriers are 13 kJ/mol (17%) off on average for molecules in water, and order 49 of 53 clearly different pairs rightly, but its differences are about as far off as the measured ones are large. Against films' etch rates it's 27 kJ/mol (30%) off for Si, Ge and their compounds, and 44 (54%) too low for metals' oxides. It orders only 24 of 35 clear pairs of films rightly, and wrongly makes nitride faster than silica in dilute HF, and Ge slower than Si in H₂O₂."], "members": [{"member": "GeF₃–SiH₃", "ωB97M-V": 180.7, "PBE0-D3(BJ)": 180.3, "r²SCAN-D4": 150.1, "LC-ωPBE-D3(BJ)": 184.0, "CCSD(T)": 210.8, "ωB97M-V in C-PCM": 188.9}, {"member": "Ge(SiH₃)F₂–SiH₃", "ωB97M-V": 161.0, "PBE0-D3(BJ)": 164.2, "r²SCAN-D4": 151.1, "LC-ωPBE-D3(BJ)": 173.2, "ωB97M-V in C-PCM": 168.4}, {"member": "Ge(SiH₃)₂F–SiH₃", "ωB97M-V": 155.6, "PBE0-D3(BJ)": 157.3, "r²SCAN-D4": 152.6, "LC-ωPBE-D3(BJ)": 167.8, "ωB97M-V in C-PCM": 166.2}, {"member": "Ge(SiH₃)₃–SiH₃", "ωB97M-V": 202.8, "PBE0-D3(BJ)": 202.5, "r²SCAN-D4": 198.5, "LC-ωPBE-D3(BJ)": 213.2, "ωB97M-V in C-PCM": 216.8}], "agreement": {"margin": 4.0, "all methods": {"on_each_member's_sign": {"agree": 4, "disagree": 0}, "on_each_pair's_order": {"agree": 3, "disagree": 0, "too_close_to_tell": 3}}, "PBE0-D3(BJ) against ωB97M-V": {"on_each_member's_sign": {"agree": 4, "disagree": 0}, "on_each_pair's_order": {"agree": 6, "disagree": 0}, "mean_difference": 1.05, "mean_absolute_difference_as_percent_of_the_mean_size": 0.8, "mean_absolute_difference_in_changes_between_members_as_percent_of_their_mean_size": 7.9}, "r²SCAN-D4 against ωB97M-V": {"on_each_member's_sign": {"agree": 4, "disagree": 0}, "on_each_pair's_order": {"agree": 3, "disagree": 0, "too_close_to_tell": 3}, "mean_difference": -12.0, "mean_absolute_difference_as_percent_of_the_mean_size": 6.8, "mean_absolute_difference_in_changes_between_members_as_percent_of_their_mean_size": 54.8}, "LC-ωPBE-D3(BJ) against ωB97M-V": {"on_each_member's_sign": {"agree": 4, "disagree": 0}, "on_each_pair's_order": {"agree": 6, "disagree": 0}, "mean_difference": 9.52, "mean_absolute_difference_as_percent_of_the_mean_size": 5.4, "mean_absolute_difference_in_changes_between_members_as_percent_of_their_mean_size": 17.7}, "ωB97M-V in C-PCM against ωB97M-V": {"on_each_member's_sign": {"agree": 4, "disagree": 0}, "on_each_pair's_order": {"agree": 5, "disagree": 0, "too_close_to_tell": 1}, "mean_difference": 10.1, "mean_absolute_difference_as_percent_of_the_mean_size": 5.7, "mean_absolute_difference_in_changes_between_members_as_percent_of_their_mean_size": 13.8}}}, {"quantity": "the free energy of the whole reaction with the neutral reagent, between separate molecules with no explicit water at 25 °C, in kJ/mol", "methods_and_checks": ["Each cluster is a free molecule, whose name gives the bond that breaks after a dash, or as atoms 1 and 2 of its SMILES, and one step's rate isn't a film's etch rate. The functionals' values are def2-TZVPD single points by PySCF 2.15.1, in SMD water unless another continuum is named, on B3LYP-D4's structures, which a learned potential proposed, and with B3LYP-D4's vibrations. Any CCSD(T) is Psi4 1.11's DLPNO, with MP2's correction to the basis limit and ωB97M-V's solvation. The separate reactants are the cluster alone, and the etchant with its waters, each at 1 mol/L but for water, which is pure.", "Against eight measured equilibria, ωB97M-V's net reactions are 28 kJ/mol (109%) too favourable for the four in which HF replaces a borate's OH, and 6 (47%) off on average for the rest.", "Against the NBS tables (Wagman et al., J. Phys. Chem. Ref. Data 11, Suppl. 2, 1982), ωB97M-V in SMD hydrates a lone HF 14 kJ/mol (43%) too weakly, and a water 4 kJ/mol (16%) too strongly, which by itself makes the side with HF too high."], "members": [{"member": "GeF₃–SiH₃", "ωB97M-V": 9.3, "PBE0-D3(BJ)": 19.8, "r²SCAN-D4": 4.1, "LC-ωPBE-D3(BJ)": 12.8, "CCSD(T)": 12.6, "ωB97M-V in C-PCM": 12.2}, {"member": "Ge(SiH₃)F₂–SiH₃", "ωB97M-V": -58.6, "PBE0-D3(BJ)": -41.5, "r²SCAN-D4": -57.0, "LC-ωPBE-D3(BJ)": -49.4, "CCSD(T)": -50.5, "ωB97M-V in C-PCM": -57.6}, {"member": "Ge(SiH₃)₂F–SiH₃", "ωB97M-V": -53.7, "PBE0-D3(BJ)": -34.8, "r²SCAN-D4": -50.8, "LC-ωPBE-D3(BJ)": -41.9, "CCSD(T)": -42.5, "ωB97M-V in C-PCM": -52.2}, {"member": "Ge(SiH₃)₃–SiH₃", "ωB97M-V": -15.7, "PBE0-D3(BJ)": 3.3, "r²SCAN-D4": -11.9, "LC-ωPBE-D3(BJ)": -2.5, "CCSD(T)": -1.6, "ωB97M-V in C-PCM": -15.0}], "agreement": {"margin": 4.0, "all methods": {"on_each_member's_sign": {"agree": 3, "disagree": 0, "too_close_to_tell": 1}, "on_each_pair's_order": {"agree": 6, "disagree": 0}}, "PBE0-D3(BJ) against ωB97M-V": {"on_each_member's_sign": {"agree": 3, "disagree": 0, "too_close_to_tell": 1}, "on_each_pair's_order": {"agree": 6, "disagree": 0}, "mean_difference": 16.4, "mean_absolute_difference_as_percent_of_the_mean_size": 47.7, "mean_absolute_difference_in_changes_between_members_as_percent_of_their_mean_size": 11.3}, "r²SCAN-D4 against ωB97M-V": {"on_each_member's_sign": {"agree": 4, "disagree": 0}, "on_each_pair's_order": {"agree": 6, "disagree": 0}, "mean_difference": 0.775, "mean_absolute_difference_as_percent_of_the_mean_size": 9.8, "mean_absolute_difference_in_changes_between_members_as_percent_of_their_mean_size": 11.7}, "LC-ωPBE-D3(BJ) against ωB97M-V": {"on_each_member's_sign": {"agree": 3, "disagree": 0, "too_close_to_tell": 1}, "on_each_pair's_order": {"agree": 6, "disagree": 0}, "mean_difference": 9.43, "mean_absolute_difference_as_percent_of_the_mean_size": 27.5, "mean_absolute_difference_in_changes_between_members_as_percent_of_their_mean_size": 13.1}, "CCSD(T) against ωB97M-V": {"on_each_member's_sign": {"agree": 3, "disagree": 0, "too_close_to_tell": 1}, "on_each_pair's_order": {"agree": 6, "disagree": 0}, "mean_difference": 9.18, "mean_absolute_difference_as_percent_of_the_mean_size": 26.7, "mean_absolute_difference_in_changes_between_members_as_percent_of_their_mean_size": 14.7}, "ωB97M-V in C-PCM against ωB97M-V": {"on_each_member's_sign": {"agree": 4, "disagree": 0}, "on_each_pair's_order": {"agree": 6, "disagree": 0}, "mean_difference": 1.52, "mean_absolute_difference_as_percent_of_the_mean_size": 4.4, "mean_absolute_difference_in_changes_between_members_as_percent_of_their_mean_size": 2.9}}}]}